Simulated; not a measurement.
{"formula": "CaInSe2", "space_group": "P4/mmm", "property": "plasma frequency and Fermi velocity", "method": {"name": "r²SCAN+rVV10", "program": "The DFT code and BoltzTraP2 26.3.1", "known_error": "In our tests on 28 metals, its plasma frequencies missed the measured ones by 13% in the median and were mostly too high, most of all in the magnets Fe and FeSn, at 1.7 and 2.6 times the measured."}, "notes": ["BoltzTraP2 interpolated the bands from 189 irreducible k-points. The sums over the Fermi surface are at 300 K, without spin–orbit coupling. The plasma frequency is Drude's, unscreened. All electrons are taken to have one mean free path λ, which isn't calculated. Correlations that make electrons heavier are left out."], "structure": {"cell": {"a": 4.137, "c": 5.942}, "sites": [["Ca", "1a", 0, 0, 0], ["In", "1d", 0.5, 0.5, 0.5], ["Se", "1b", 0, 0, 0.5], ["Se", "1c", 0.5, 0.5, 0]], "relaxed_in": "r²SCAN+rVV10", "starting_structure": "a calculated one from the Alexandria database"}, "values": {"plasma_frequency_eV": 4.4, "rms_fermi_velocity_1e5_m_per_s": 8.31, "resistivity_times_mean_free_path_1e-16_ohm_m2": 22.1, "lowest_plasma_frequency_eV": 3.77, "highest_plasma_frequency_eV": 4.69, "resistivity_times_mean_free_path_along_best_axis_1e-16_ohm_m2": 20.7, "resistivity_times_mean_free_path_along_worst_axis_1e-16_ohm_m2": 25.4}, "ground_state": {"method": "r²SCAN+rVV10", "program": "dft", "energy_above_hull_meV_per_atom": 67, "magnetic_order": "none"}, "notes_on_the_results": {"notes": ["The plasma frequency is 4.69 eV in the ab plane and 3.77 along c, with a root mean square of 4.40. On their own k-mesh, these sums have 0.27 states per eV and atom at the Fermi level.", "The resistivity times λ is 20.7 × 10⁻¹⁶ Ω m² in the ab plane and 25.4 along c, with a harmonic mean of 22.1."]}, "run_times": {"this_property": ["r²SCAN+rVV10 single point with band energies, 3 runs (4 atoms, 490 k-points): from 8 s (bands at 84 k-points) to 17 s (bands at 320 k-points) on 4 vCPUs (AMD EPYC), summing to 37 s.", "BoltzTraP2, band interpolation and Boltzmann transport, 2 runs (4 atoms, 1 band): 4 s (84 irreducible k-points) and 4 s (189 irreducible k-points) on 4 vCPUs (AMD EPYC).", "Together these used 3.0 vCPU-minutes."]}}